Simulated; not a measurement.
{"formula": "Zr3RuIr2", "space_group": "Cmmm", "property": "Mössbauer parameters", "of": {"nucleus": "193Ir"}, "method": {"name": "r²SCAN", "program": "dft", "known_error": "These runs use's own PAW data, which differ from the ground state's."}, "notes": ["Spin–orbit coupling is left out, which can move the gradients at and beside Ir. In our tests it moved some heavy elements' by next to nothing, and Bi's in Bi₂Se₃ by over half."], "structure": {"cell": {"a": 4.492, "b": 13.476, "c": 3.491}, "sites": [["Zr", "2a", 0, 0, 0], ["Zr", "4i", 0, 0.3342, 0], ["Ru", "2c", 0.5, 0, 0.5], ["Ir", "4j", 0, 0.167, 0.5]], "relaxed_in": "r²SCAN", "starting_structure": "a calculated one from the Alexandria database"}, "values": {"sites": {"Ir": {"isomer_shift_mm_per_s": 1.48, "quadrupole_splitting_mm_per_s": 0.89, "Vzz_1e21_V_per_m2": 5.79, "asymmetry": 0.04, "Vzz_axis": "along c"}}}, "ground_state": {"method": "r²SCAN", "program": "dft", "energy_above_hull_meV_per_atom": 81, "magnetic_order": "none"}, "notes_on_the_results": {"notes": ["The parameters are for atoms at rest. Velocities are for the γ ray of 73 keV. The splitting has the sign of eQVzz, for the ground level's tabulated quadrupole moment Q of +751 mb (Stone, IAEA, INDC(NDS)-0833, 2021).", "By Löwdin's projections in the DFT code, Ir's d orbitals hold 8.01 electrons, and dxy + dx²−y² − (dxz + dyz)/2 − dz² is −0.10, with z along the axis of Vzz. These counts move charge from anions to cations, so they compare only between sites with like neighbours, and to about 0.03 electron. A positive imbalance makes Vzz more positive, but uneven p orbitals, which aren't counted, often outweigh it.", "The isomer shift is against Ir metal, from the density at the nucleus by a straight line that is fitted to the measured shifts of 7 sites. So few sites make the known error itself unsure, and five of them are complex ions, which we calculated in salts of our own choice."]}, "run_times": {"this_property": ["r²SCAN single point with electric field gradients (6 atoms, 3,800 k-points): 1.8 min on 4 vCPUs (Intel Xeon).", "r²SCAN single point with electric field gradients on a coarser k-mesh as a check (6 atoms, 1,728 k-points): 24 s on 4 vCPUs (Intel Xeon).", "r²SCAN single point (6 atoms, 864 k-points): 28 s on 4 vCPUs (Intel Xeon).", "Together these used 11 vCPU-minutes."]}}